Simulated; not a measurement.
{"formula": "Fe4GaAl3", "space_group": "Pmmm", "property": "magnetic ground state among collinear orders", "method": {"name": "r²SCAN", "program": "dft", "known_error": "On metals of V to Ni other than oxides and halides in our tests, it told rightly whether a magnet has a net moment or is an antiferromagnet in 82 of 96, made strong magnets' net moments 14% too large on average, and gave moments to 13 of 22 that have no magnetic order. Its competing phases and elements may have used one too. Put on one zero, their energies agreed within 0.13 meV per atom in nine of ten, but about one magnetic run in fifty ended in another state."}, "notes": ["The moments are spins alone, and a site's is that within a sphere whose radius is about 0.4 of its atom's shortest bond.", "A label such as Fe1 counts that element's sites, in the structure's order.", "r²SCAN can give a metal moments that are too large, or that the real one lacks, and can choose the wrong order."], "caution": "Some of these results are doubtful; see the notes after them.", "values": {"magnetic_order": "antiferromagnetic", "kind_of_order_is_decided_in_this_method": true, "net_moment_μB_per_formula_unit": 0.0, "site_moments_μB": {"Fe1": [2.51, -2.51], "Fe2": [2.48, -2.48], "Fe3": [2.5, -2.5]}, "list_of_orders": [{"order": "the ground state's order (spins opposed in none of the Fe2–Fe3 pairs at 2.61 Å, none of the Fe1–Fe3 pairs at 2.62 Å, none of the Fe1–Fe1 pairs at 3.70 Å and all at 3.73 Å)", "energy_meV_per_magnetic_atom": -122}, {"order": "parallel spins", "energy_meV_per_magnetic_atom": 0}, {"order": "spins opposed in none of the Fe2–Fe3 pairs at 2.61 Å, all of the Fe1–Fe3 pairs at 2.62 Å, none of the Fe1–Fe1 pairs at 3.70 Å and none at 3.73 Å", "energy_meV_per_magnetic_atom": 55}, {"order": "spins opposed in all of the Fe2–Fe3 pairs at 2.61 Å, none of the Fe1–Fe3 pairs at 2.62 Å, none of the Fe1–Fe1 pairs at 3.70 Å and none at 3.73 Å", "energy_meV_per_magnetic_atom": 60}]}, "structure": {"cell": {"a": 3.732, "b": 3.7, "c": 7.403}, "sites": [["Fe", "1a", 0, 0, 0], ["Fe", "1c", 0, 0, 0.5], ["Fe", "2r", 0, 0.5, 0.2508], ["Ga", "1f", 0.5, 0.5, 0], ["Al", "1h", 0.5, 0.5, 0.5], ["Al", "2s", 0.5, 0, 0.2485]], "relaxed_in": "r²SCAN", "starting_structure": "a calculated one from the Alexandria database"}, "ground_state": {"method": "r²SCAN", "program": "dft", "energy_above_hull_meV_per_atom": 0}, "notes_on_the_results": {"notes": ["By their coarse meshes of k-points, the list's energies can be several meV off.", "The crystal's relaxation moved far from the starting structure.", "Spins are parallel out to 3.70 Å, and opposed in all of the Fe1–Fe1 pairs at 3.73 Å and in all of the Fe2–Fe2 pairs at 3.73 Å. The spins form alternating (100) layers, 3.7 Å apart.", "This is the lowest state found from 40 collinear starts. The list's distances and energies, per Fe, are from rougher runs with fewer k-points, on one structure close to the final one. With the two compared states relaxed and with the full k-points, this state lies 132 meV per Fe below the state that parallel spins led to. Some spins of a parallel start turned over by themselves, so there is no relaxed parallel state to compare with. The list leaves out further states, from +84 up."]}}